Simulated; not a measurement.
{"formula": "SnSi(PO4)2", "space_group": "C2/m", "property": "band gap", "method": {"name": "HSE06, without phonons or spin–orbit coupling, but for the values that name the coupling", "program": "dft"}, "notes": ["The change that spin–orbit coupling makes to the gap is from HSE06 made self-consistent with it.", "Coordinates of k are in the reciprocal axes of the conventional cell."], "values": {"band_gap_eV": 5.56, "gap_type": "indirect", "valence_top_at": "zone-boundary point k = (0.5, 0.5, −0.5)", "conduction_bottom_at": "zone-boundary point k = (0.5, 0.5, 0)", "least_direct_gap_eV": 5.66, "least_direct_gap_at": "zone-boundary point k = (0.5, 0.5, 0)", "band_gap_with_spin_orbit_eV": 5.5, "least_direct_gap_with_spin_orbit_eV": 5.6}, "structure": {"cell": {"a": 7.768, "b": 4.988, "c": 7.259, "beta": 93.33}, "sites": [["Sn", "2a", 0, 0, 0], ["Si", "2c", 0, 0, 0.5], ["P", "4i", 0.3625, 0, 0.7018], ["O", "4i", 0.2191, 0, 0.5504], ["O", "4i", 0.3076, 0, 0.8981], ["O", "8j", 0.0237, 0.2477, 0.3245]], "relaxed_in": "r²SCAN", "starting_structure": "a calculated one from the Alexandria database"}, "ground_state": {"method": "r²SCAN", "program": "dft", "energy_above_hull_meV_per_atom": 48, "band_gap_eV": 4.75, "band_gap_with_spin_orbit_eV": 4.69, "magnetic_order": "none"}, "notes_on_the_results": {"on_the_method": {"known_error": "In our tests on crystals other than halides to which it gave 4 to 6 eV, HSE06 missed 14 measured band gaps by 0.4 eV on average, nearly always too narrow, and 28 edges of absorption by as much, either way."}}, "run_times": {"this_property": ["HSE06 single point with band energies, 2 runs (12 atoms): 10 s (30 k-points, bands at 3 k-points) and 15 s (48 k-points, bands at 5 k-points) on 16 vCPUs (AMD EPYC).", "HSE06+SOC single point with band energies (12 atoms, 30 k-points, bands at 3 k-points): 62 s on 16 vCPUs (AMD EPYC).", "Together these used 23 vCPU-minutes."]}}